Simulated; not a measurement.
{"formula": "WRh6Pt2", "space_group": "C2/m", "property": "optical response and colour of a metal", "method": {"name": "r²SCAN", "program": "dft", "known_error": "In our tests on 21 metals, its reflectance near 633 nm missed the measured one by 4 percentage points in the median, but by 19 to 28 in copper, TiN and AuAl₂, and in an earlier test by 38 in VN."}, "notes": ["The spectrum is that of independent particles, without local fields or spin–orbit coupling. The free electrons' damping isn't calculated, but taken as 0.1 eV. The transitions between bands are smeared by 0.1 eV, and their lifetimes, which would smooth peaks and dips, are left out.", "A reflectance is a flat surface's at normal incidence, and the colour is that of its mirror reflection in daylight. They and ε are means over polarisations. The film is free-standing and has that mean ε, and the sunlight is AM1.5G. The sphere is far smaller than the wavelength, and a value for a range is a mean over photon energy.", "The lowest plasmon is taken as the first energy at which ε₁ rises through zero with an ε₂ under 2, or under 5 if that zero is sharp."], "structure": {"cell": {"a": 8.589, "b": 3.852, "c": 8.144, "beta": 108.09}, "sites": [["W", "2a", 0, 0, 0], ["Rh", "4i", 0.0007, 0, 0.3298], ["Rh", "4i", 0.3351, 0, 0.1106], ["Rh", "4i", 0.3384, 0, 0.449], ["Pt", "4i", 0.3357, 0, 0.7789]], "relaxed_in": "r²SCAN", "starting_structure": "a calculated one from the Alexandria database"}, "values": {"unscreened_plasma_energy_of_free_electrons_eV": 4.45, "least_unscreened_plasma_energy_over_polarisations_eV": 4.33, "polarisation_of_plasmon_and_onset": "none, as they are those of the mean ε", "lowest_plasmon_eV": null, "interband_onset_eV": null, "reflectance_percent": {"450 nm": 71, "550 nm": 74, "633 nm": 75, "650 nm": 75}, "permittivity_at_633_nm": {"ε1": -23, "ε2": 39}, "interband_ε2": {"0.5 eV": 222, "0.75 eV": 134, "1 eV": 92, "1.25 eV": 65, "1.5 eV": 53, "2 eV": 38, "3 eV": 22, "5 eV": 5.4}, "plasmonic_quality_−ε1/ε2_at_633_nm": 0.58, "colour_CIELAB": {"L*": 89, "a*": 0, "b*": 2, "C*": 2}, "sunlight_absorbed_by_an_opaque_piece_percent": 24, "daylight_through_a_10_nm_film_percent": 10, "width_of_hyperbolic_range_eV": 0.0, "absorption_of_a_small_sphere_in_water_um2_per_um3": {"400 to 700 nm": 7.6, "700 to 1350 nm": 2.0}, "mean_interband_ε2_from_800_to_2500_nm": 103}, "ground_state": {"method": "r²SCAN", "program": "dft", "energy_above_hull_meV_per_atom": 29, "magnetic_order": "none"}, "notes_on_the_results": {"notes": ["The free electrons' plasma energy is 4.45 eV (4.6 at 34° from a, 4.4 at 52° from c and 4.3 along b). The mean ε₁ first rises through zero at 9.24 eV, but with an ε₂ of 2.2 that is too damped to count as a plasmon. With such a loss a zero counts only if its width is under a fifth of its energy, and this one's width is 3.53 eV. The mean ε has no plasmon up to 24 eV.", "The mean ε₂ of the transitions between bands is already over 1 at 0.3 eV, the lowest energy that is looked at, so no onset is given.", "The absorption of a small sphere of it in water has no strong, clear peak between 0.5 and 5 eV, but rises to 70 μm² per μm³ by 5 eV. The sphere's plasmon needs ε₁ near −3.5 and a small ε₂."]}, "run_times": {"this_property": ["r²SCAN single point with independent-particle optics (9 atoms, 576 k-points, 144-point k-mesh for the optics, 163 bands, k·p interpolation between the k-points): 64 s on 16 vCPUs (AMD EPYC)."]}}